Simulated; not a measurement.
{"material": "amorphous Ta₆₁Zr₃₉ oxide", "nominal_atomic_percent": {"O": 69.74, "Ta": 18.46, "Zr": 11.8}, "how_its_cells_were_made": "The learned potential PET-MAD-S 1.6 cooled 6 melts of about 98 atoms (starting temperature 4100 to 4500 K) at 91 to 99 K/ps, with its pressure corrected to DFT's, to 45% of their starting temperature, and then to 300 K in a few ps. VASP, in r²SCAN+rVV10 without spin, then relaxed each glass's atoms and volume at 0 K. Springs kept the hot anions from pairing. So fast a quench leaves more disorder than a real glass has, and the composition may really crystallise or unmix.", "cell": "Number 3 of 6. One cell's values scatter about the glass's.", "atoms_in_the_cell": {"O": 69, "Ta": 18, "Zr": 12}, "structure": {"method": "A learned potential's quench, last relaxed in r²SCAN+rVV10 by our DFT code.", "cubic_cell_side_angstrom": 10.887, "positions_angstrom": {"O": [[4.64, 7.97, 7.43], [10.18, 9.34, 9.32], [4.17, 0.62, 4.0], [5.73, 5.73, 4.78], [7.69, 9.5, 8.15], [10.76, 0.16, 1.79], [6.25, 6.41, 1.06], [8.91, 8.93, 4.77], [5.84, 10.24, 6.71], [4.43, 8.57, 4.46], [0.26, 5.46, 9.43], [9.6, 2.58, 3.12], [7.5, 7.0, 3.49], [7.53, 9.3, 2.24], [0.96, 2.33, 0.59], [4.44, 8.74, 9.96], [8.57, 2.65, 5.86], [0.51, 8.91, 6.78], [10.72, 8.91, 3.41], [6.63, 1.45, 10.79], [6.95, 7.89, 6.06], [1.65, 9.52, 10.58], [1.91, 4.86, 0.72], [2.68, 10.4, 1.84], [9.53, 3.87, 7.69], [4.27, 5.81, 9.51], [9.34, 1.49, 10.6], [0.9, 5.81, 6.99], [3.65, 7.24, 1.02], [5.18, 10.45, 1.19], [9.38, 10.51, 6.66], [7.08, 3.93, 1.25], [9.65, 8.59, 1.02], [10.17, 4.11, 1.35], [2.23, 8.25, 2.89], [5.72, 2.92, 8.51], [3.03, 1.4, 10.19], [8.0, 10.03, 10.54], [4.58, 3.61, 0.07], [7.38, 0.29, 4.86], [5.88, 3.03, 3.4], [10.84, 0.78, 4.98], [7.21, 5.13, 6.85], [7.77, 1.41, 8.01], [7.69, 4.04, 9.35], [5.1, 10.85, 9.04], [9.73, 6.31, 2.58], [2.8, 6.33, 4.56], [0.89, 7.1, 1.07], [4.23, 5.03, 2.58], [3.19, 2.36, 2.0], [8.09, 4.58, 3.99], [2.34, 3.61, 9.26], [1.85, 9.99, 4.84], [3.38, 5.39, 6.82], [1.99, 7.52, 8.81], [3.04, 3.29, 4.77], [7.76, 1.14, 2.31], [1.33, 3.09, 6.87], [10.86, 1.19, 8.16], [6.19, 2.54, 6.03], [9.19, 7.15, 8.42], [3.45, 1.53, 7.01], [9.43, 6.24, 5.85], [2.33, 10.48, 8.35], [1.03, 5.03, 3.32], [6.73, 7.82, 9.71], [9.12, 6.47, 10.82], [10.7, 3.95, 5.08]], "Ta": [[9.99, 4.51, 3.35], [4.99, 7.01, 10.71], [7.59, 6.28, 5.33], [10.22, 1.83, 1.31], [7.43, 3.35, 7.49], [8.95, 8.15, 2.8], [2.74, 3.18, 0.28], [1.14, 9.12, 8.62], [5.7, 9.14, 8.42], [8.67, 8.15, 10.0], [3.23, 9.75, 3.67], [7.01, 10.8, 1.14], [10.77, 9.82, 5.22], [7.69, 9.81, 6.07], [10.78, 5.67, 0.4], [6.42, 3.25, 10.53], [10.04, 5.66, 7.62], [4.1, 2.43, 3.58]], "Zr": [[7.6, 2.17, 4.15], [5.3, 1.28, 7.35], [3.55, 10.45, 10.78], [2.57, 6.22, 2.45], [10.47, 2.24, 6.35], [2.03, 1.75, 8.31], [2.48, 5.55, 8.56], [4.39, 6.9, 5.69], [6.23, 5.18, 2.65], [1.78, 4.71, 5.38], [0.89, 9.2, 1.55], [9.06, 0.3, 8.94]]}}, "density": {"method": "The volume that VASP's r²SCAN+rVV10 gave after the learned potential's quench.", "known_error": "It was 4% from the measured density (root mean square) in 45 oxide glasses and dense films.", "g_per_cm3": 7.02}, "thermal_conductivity": {"method": "Calculated by the harmonic theory of Allen and Feldman, in r²SCAN+rVV10 without spin, by our plane-wave PAW DFT code. That relaxed the cell's atoms again at its volume, to 0.003 eV/Å, and found its force constants by perturbation theory, at 500 eV and Γ. They were interpolated to 4×4×4 wavevectors, with the long-ranged forces of the Born charges. A mode's diffusivity sums its couplings to the others by the heat flux, and we gave that sum's delta function a Gaussian's standard deviation of 1.1 meV, which is four spacings of the lower half of the modes. The modes have Bose–Einstein statistics, and the structure is frozen at every temperature. Anharmonicity, the long free paths of sound waves, any electrons' heat and a film's interfaces are left out.", "known_error": "It usually reads low, and it failed its check on films. For about 55 bulk oxide glasses at room temperature, it gave a median 0.8 of the measured value, and 0.65 to 1.1 for eight in ten. About a quarter of those were measured as diffusivities, which we multiplied by our own heat capacities. For 19 oxide and nitride films the median was 0.8 too, but that range was 0.5 to 1.6, and it predicted the changes between one laboratory's films no better than assuming none. In–Zn and In–Ga–Zn oxides read 0.45 to 0.75, and no oxide of Hf or Zr could be checked. Other temperatures are nearly unchecked, and the cold values can be much lower still, as Si₃N₄'s was at 100 K.", "cautions": ["Some of these results are doubtful; see the notes after them."], "at_300_k_w_per_m_k": 0.837, "along_x_y_and_z_at_300_k_w_per_m_k": [0.795, 0.846, 0.869], "by_temperature_w_per_m_k": {"100 K": 0.426, "150 K": 0.58, "200 K": 0.693, "250 K": 0.776, "300 K": 0.837, "400 K": 0.916, "500 K": 0.962, "600 K": 0.99}, "notes_on_the_results": {"cautions": ["In this cell, some interpolated modes away from Γ are imaginary, and are left out."]}}, "dielectric_response": {"method": "Perturbation theory in r²SCAN+rVV10 by our DFT code, on a shifted 2×2×2 mesh, with the ions' part from the harmonic modes at Γ. One soft mode can dominate that part in a cell.", "known_error": "These weren't themselves checked against measurements. In 356 oxide cells both constants were a median 2% above those of a method in VASP, whose static constant erred by about 25% against measured oxides. That one was 1.6 to 1.8 times too high for five of nine films with much La or Zr, and only 0.4 to 0.6 of the four highest measured constants, those of Nb₂O₅, SrTa₂O₆, LaLuO₃ and a bismuth borate.", "electronic_dielectric_constant": 4.54, "static_dielectric_constant": 22.5, "mean_born_charges_e": {"O": -2.52, "Ta": 6.03, "Zr": 5.48}}, "run_times": ["r²SCAN+rVV10 relaxation, perturbation theory with a field and Allen–Feldman sums in our DFT code (99 atoms): 511 s on 16 vCPUs (AMD EPYC)."]}